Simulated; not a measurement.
{"formula": "Ba3PaPu2O9", "space_group": "C2/m", "property": "orbital make-up of the electronic states", "method": {"name": "r²SCAN+U (U = 1 eV on Pu), with Löwdin's projections of the states", "program": "dft", "known_error": "We haven't tested it with a U on an f shell, and without a U another choice of orbitals often changes a share by 10 to 60% of itself, and typically moves a centre by 0.1 eV, or by 0.3 for an early metal's d and 0.7 for a metal's p."}, "notes": ["The DFT code projects the states on free atoms' orbitals, made orthogonal by Löwdin's method, and our own script averages over energy, so counts and shares are approximate.", "A shell's centre is the mean energy of the middle 80% of its filled states, over all its element's atoms, and its marks are the means around their 10% and 90% points. Its count includes its share of the bonds, so a formally empty shell has one too.", "What a shell has below the lowest energy that is counted, as in the 2s bands of N, O and F, is left out, so its count can be short.", "Energies are from the valence-band top, and states are counted down to −12 eV, or −17 for Ba 5p. A shell may have gaps between its marks, so its centre is a mean and needn't be a level. Weight in a distant band can pull a mark far out, and the centre too.", "The U lowers the filled states of the shell that it acts on and raises the empty ones, so these figures depend on its size.", "In reality the 5f states of Pa and Pu are much changed by spin–orbit coupling and by correlation, which are left out, so their figures are only a rough guide.", "The shares of the highest filled and the lowest empty state are means over any states that are degenerate with them. Those within 0.3 eV can differ, since a flatter band nearby can outweigh that state.", "The rest of the states lies in shells that aren't named, such as most elements' outer s, or in no orbital, as between the atoms. Most metals' empty p shells aren't projected on, so their neighbours' counts and shares take in part of that weight.", "The empty d shell of Ba is projected on for the shares, and not for the counts.", "The d shells of Ba, Pa and Pu are wide enough to take in part of the neighbours' states, so their weight in the filled states can be too high.", "These states are calculated without spin–orbit coupling, which would split Ba 5p.", "The remaining notes are on the crystal's structure and ground state.", "Few compounds of Pa have been made, so a missing competing phase is likelier than usual.", "r²SCAN+U can choose the wrong magnetic order, or give one to a crystal that really has none."], "caution": "The crystal's structure or ground state is in some doubt; see the notes after the results.", "structure": {"cell": {"a": 10.832, "b": 6.232, "c": 7.722, "beta": 90.86}, "sites": [["Ba", "2a", 0, 0, 0], ["Ba", "4i", 0.336, 0, 0.3085], ["Pa", "2c", 0, 0, 0.5], ["Pu", "4i", 0.3374, 0, 0.8272], ["O", "2b", 0, 0.5, 0], ["O", "4e", 0.25, 0.25, 0], ["O", "4i", 0.1914, 0, 0.6038], ["O", "8j", 0.0456, 0.2434, 0.3119]], "relaxed_in": "r²SCAN+U (U = 1 eV on Pu)", "starting_structure": "a calculated one from the Alexandria database"}, "values": {"filled_shells": {"Ba 5p": {"electrons_per_atom": 5.9, "centre_eV": -13.85, "lower_mark_eV": -14.0, "upper_mark_eV": -13.4}, "Pa 6d": {"electrons_per_atom": 1.7, "centre_eV": -5.39, "lower_mark_eV": -5.9, "upper_mark_eV": -4.4}, "Pa 5f": {"electrons_per_atom": 1.5, "centre_eV": -4.17, "lower_mark_eV": -5.0, "upper_mark_eV": -2.9}, "Pu 6d": {"electrons_per_atom": 1.4, "centre_eV": -4.9, "lower_mark_eV": -5.8, "upper_mark_eV": -3.8}, "Pu 5f": {"electrons_per_atom": 5.0, "centre_eV": -1.77, "lower_mark_eV": -4.2, "upper_mark_eV": -0.6}, "O 2p": {"electrons_per_atom": 4.8, "centre_eV": -4.29, "lower_mark_eV": -5.6, "upper_mark_eV": -3.2}}, "shares_within_0.3_eV_of_the_valence_band_top_percent": {"Pu 5f": 91, "O 2p": 3, "Ba 5d": 2, "Pa 5f": 1, "the rest": 2}, "shares_within_0.3_eV_of_the_conduction_band_bottom_percent": {"Pu 5f": 76, "O 2p": 15, "Pa 5f": 3, "Ba 5d": 1, "Pu 6d": 1, "Pa 6d": 1, "the rest": 3}, "shares_of_the_highest_filled_state_percent": {"Pu 5f": 92, "O 2p": 3, "Ba 5d": 1, "Pa 5f": 1, "the rest": 2}, "shares_of_the_lowest_empty_state_percent": {"Pu 5f": 77, "O 2p": 14, "Pa 5f": 4, "Ba 5d": 1, "Pu 6d": 1, "the rest": 3}}, "ground_state": {"method": "r²SCAN+U", "program": "dft", "energy_above_hull_meV_per_atom": 37, "magnetic_order": "antiferromagnetic"}, "notes_on_the_results": {"notes": ["The highest energy at which Ba 5p holds most of the states is −13.63 eV, and the next band begins 7.50 eV above that.", "The remaining notes are on the crystal's structure and ground state.", "The crystal's relaxation began in space group P-3m1 with 15 atoms in the primitive cell, and didn't keep that symmetry.", "The ground state's moments on plutonium are the spins alone, without the orbital moments that spin–orbit coupling brings. The real moments on plutonium, and their order, may be quite different, or they may vanish.", "The electrons with a U may settle in several states, and this is the lowest that a search found in this cell. An order of f orbitals can distort a crystal far more here than it really does."]}, "run_times": {"this_property": ["r²SCAN+U single point with density of states, 2 runs (30 atoms, 6×6×6 k-mesh, 10×10×10 k-mesh for the density of states, spin-polarised): 18 to 32 min each on 16 vCPUs (Intel Xeon).", "Of these, the runs added for the analysis of the shells (methods run: r²SCAN+U) used 8.6 vCPU-hours.", "Of these, the runs added for the analysis of the band edges (methods run: r²SCAN+U) used 4.8 vCPU-hours.", "A calculation may also rest on runs that weren't added for it."]}}